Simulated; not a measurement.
{"formula": "BaClF", "space_group": "P4/nmm", "property": "relaxed structure and ground state", "method": {"name": "B3LYP", "program": "dft", "in_general": "The crystal is relaxed with density functional theory in a plane-wave PAW code, using B3LYP, a hybrid functional that was fitted to molecules, with a fifth of exact exchange, with spin. DFT starts from a learned potential's guess (PET-MAD or PET-OMat) where that lies near the starting structure, and from the starting structure too where the guess goes far. A few collinear magnetic orders are tried wherever a moment survives, and the relaxation keeps the starting symmetry unless such an order lowers it. All this is at 0 K, for perfectly ordered crystals, without zero-point energy, spin–orbit coupling, a Hubbard U or long-range dispersion forces. Here r²SCAN relaxes each crystal first and searches its magnetic orders. B3LYP then relaxes it again on a coarser k-mesh, and its energy is corrected to the usual mesh by the change that r²SCAN shows between the two. In HSE06, where we tested it, that leaves an error of about 2 meV per atom in an insulator, and up to 20 in a metal. Where both functionals give a crystal no moments and a gap of over 0.15 eV, and r²SCAN shows that the coarser mesh displaces its structure, that is corrected in the same way."}, "values": {"volume_Å3_per_atom": 24.47, "density_g_per_cm3": 4.34, "formation_energy_eV_per_atom": -3.576, "band_gap_eV": 7.24, "least_direct_gap_eV": 7.24, "magnetic_order": "none"}, "structure": {"origin_choice": 2, "cell": {"a": 4.463, "c": 7.369}, "sites": [["Ba", "2c", 0.25, 0.25, 0.2027], ["Cl", "2c", 0.25, 0.25, 0.6476], ["F", "2a", 0.75, 0.25, 0]], "relaxed_in": "B3LYP", "starting_structure": "a measured one from the Crystallography Open Database", "before_relaxation": {"space_group": "P4/nmm", "origin_choice": 2, "cell": {"a": 4.394, "c": 7.225}, "sites": [["Ba", "2c", 0.25, 0.25, 0.2049], ["Cl", "2c", 0.25, 0.25, 0.6472], ["F", "2a", 0.75, 0.25, 0]]}}, "measured": ["Measured at an unlisted temperature: a = 4.394 Å and c = 7.225 Å (Sauvage, Acta Crystallographica B, 1974; COD 9013891). The relaxed volume is 5.2% larger. In the measured cell, the relaxed fractional coordinates put every atom within 0.02 Å of its measured place."], "notes_on_the_results": {"notes": ["Relaxed BaClF: space group P4/nmm, 6 atoms in the primitive cell, 24.47 Å³ per atom, 4.34 g/cm³", "Neighbours: Ba has 4 F at 2.69 Å and 5 Cl (1 at 3.28 and 4 at 3.34 Å). Cl has 5 Ba (1 at 3.28 and 4 at 3.34 Å). F has 4 Ba at 2.69 Å.", "Formation energy: −3.576 eV per atom, from bcc Ba (space group Im-3m), Cl₂ molecules and F₂ molecules.", "Magnetism: no moments.", "r²SCAN had relaxed the crystal to 23.42 Å³ per atom.", "Band gap (B3LYP): 7.24 eV, direct, at Γ. On this structure r²SCAN's gap is 5.98 eV, and direct."]}, "run_times": {"this_calculation": ["r²SCAN single point, 4 runs (6 atoms): from 2 s (32 k-points) to 6 s (64 k-points, spin-polarised) on 4 vCPUs (AMD EPYC), summing to 14 s.", "r²SCAN relaxation (6 atoms, 64 k-points, 5 steps): 10 s on 4 vCPUs (AMD EPYC).", "B3LYP relaxation (6 atoms, 32 k-points, 5 steps): 28 s on 16 vCPUs (AMD EPYC).", "r²SCAN single point with band energies, 2 runs (6 atoms, 75 k-points): 2 s (bands at 3 k-points) and 4 s (bands at 63 k-points) on 4 vCPUs (AMD EPYC).", "B3LYP single point (6 atoms, 75 k-points): 6 s on 16 vCPUs (AMD EPYC).", "Together these used 11 vCPU-minutes."]}}